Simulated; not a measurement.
{"formula": "Bi2Se3", "space_group": "P2_1/m", "property": "lattice thermal conductivity", "of": {"temperature_K": 600}, "method": {"name": "the phonons' Boltzmann equation with three-phonon, four-phonon and isotope scattering, and wave-like tunnelling between branches, on forces from r²SCAN+rVV10", "program": "The DFT code, phono3py 4.13 and FourPhonon 1.3, with our own scripts for the force constants", "known_error": "In our tests near 300 K, some in PBEsol, crystals that were too anharmonic for this method or had imaginary modes came out at 0.3 to 4 times the measured value."}, "notes": ["An element's sites are numbered in the order in which the structure lists them.", "Wavevectors q are in the reciprocal axes of the conventional cell.", "The vibrations are calculated without spin–orbit coupling, which can shift them with such heavy atoms.", "The remaining notes are on the crystal's structure and ground state.", "The ground state's two gaps alone don't show whether spin–orbit coupling has inverted the bands.", "Without spin–orbit coupling, the gap in r²SCAN+rVV10 of a compound of Pb, Bi or Po can be far wider than the real one, as it is in PbTe and Bi₂Te₃.", "With spin–orbit coupling a gap in r²SCAN+rVV10 is usually too narrow, unless the bands are inverted, so it needn't be nearer the real one than the gap without."], "caution": "Some of these results are doubtful; see the notes after them.", "structure": {"cell": {"a": 7.186, "b": 4.129, "c": 10.518, "beta": 99.43}, "sites": [["Bi", "2e", 0.1417, 0.25, 0.1412], ["Bi", "2e", 0.2668, 0.25, 0.5168], ["Se", "2e", 0.5306, 0.25, 0.3313], ["Se", "2e", 0.7614, 0.25, 0.0248], ["Se", "2e", 0.9483, 0.25, 0.6626]], "relaxed_in": "r²SCAN+rVV10", "starting_structure": "a calculated one from the Open Quantum Materials Database"}, "values": {"conductivity_W_per_m_K": null}, "ground_state": {"method": "r²SCAN+rVV10", "program": "dft", "energy_above_hull_meV_per_atom": 36, "magnetic_order": "none"}, "notes_on_the_results": {"notes": ["The conductivity isn't settled, since at 600 K the calculated widths of its phonons are on average 12.6% of their frequencies, and we trust this perturbation theory only up to 8%. The fitted force constants give no imaginary phonon.", "The solution itself came to 0.56 W/(m K), as a mean over directions. That and the figures below may be far off, and count as no values. In our tests, crystals that were too anharmonic mostly came out at 0.4 to 0.9 times their measured conductivities, but CuI at 4 times. The force constants were fitted to the forces in 142 randomly displaced supercells, with Born charges found by perturbation theory with r²SCAN.", "By direction, the solution came to 0.41 W/(m K) along a, 0.75 along b and 0.48 along c, and its principal values are 0.37, 0.56 and 0.75. The lowest lies 30° from a.", "The heat capacity is 1.34 MJ/(m³ K). In displacements as large as classical thermal motion's, the cubic forces are 29% of the harmonic ones. The strongest bonds set that figure, which says little of a loosely held atom. Over all the modes, most of which carry little heat, the phonons' widths are on average 12.6% of their frequencies. Four-phonon collisions make 18% of the scattering of those that carry the heat.", "Half of the heat is carried by phonons below 20 cm⁻¹, and nine tenths below 75, in a spectrum that reaches 185. Half is carried by free paths of over 8.6 nm, in modes that hold 0.84% of the heat capacity. Half is carried by phonons that are faster than 1.2 km/s, and half by those that live longer than 6.6 ps. These medians follow whichever modes still carry the heat, so more scattering can raise them. Those figures are of the mean over directions. In the worst one, half of the heat is carried by modes that hold 0.21% of the heat capacity, and the carriers' velocities have a median component that way of 0.83 km/s, and their lifetimes a median of 14 ps. In the best, those are 0.91%, 1.0 km/s and 4.8 ps.", "By frequency, in steps of 20 cm⁻¹ from zero, the shares of the heat are 45, 32, 8, 5, 3 and 2%, with 4% above 120. By branch, counted from the lowest at each wavevector, the first 6 carry 27, 24, 21, 4, 2 and 1%, and the other 24 together 20%.", "These are the 8 modes with the largest shares of the heat on this mesh of 945 wavevectors, each with its number of equivalent wavevectors, its frequency, speed and lifetime, and their joint share: branch 3 at q = (0, 1/15, 0), ×2, 17 cm⁻¹, 3.1 km/s, 16 ps, 2.7%; branch 3 at q = (1/9, 0, 0), ×2, 12 cm⁻¹, 2.2 km/s, 26 ps, 2.1%; branch 3 at q = (0, 0, 1/7), ×2, 12 cm⁻¹, 2.7 km/s, 21 ps, 2.1%; branch 2 at q = (1/9, 0, −1/7), ×2, 8 cm⁻¹, 1.3 km/s, 82 ps, 2.0%; branch 1 at q = (0, 1/15, 1/7), ×4, 9 cm⁻¹, 1.3 km/s, 40 ps, 1.9%; branch 2 at q = (1/9, 0, 0), ×2, 7 cm⁻¹, 1.6 km/s, 46 ps, 1.8%; branch 3 at q = (1/9, 1/15, 0), ×4, 20 cm⁻¹, 2.8 km/s, 8.3 ps, 1.8%; branch 1 at q = (0, 1/15, 0), ×2, 6 cm⁻¹, 1.2 km/s, 72 ps, 1.8%. The modes nearest Γ also stand for the longer waves that the mesh misses, so their shares, and those of the lowest frequencies, depend on the mesh. The four-phonon rates are sampled at random, so the lifetime and share of a mode that is scattered mostly that way can be far off.", "It would be 13% higher without four-phonon scattering, the same with one isotope of each element, and the same by relaxation times, which treat every collision as resisting the flow. Tunnelling between modes gives 42% of it, or 0.23 W/(m K), which is left out of the shares of the heat above. Our own correction for the longest sound waves, which phono3py's mesh samples poorly, gives 8% of the conductivity. In grains of 100 nm, whose walls scatter every phonon, it is 0.50 W/(m K), or 89% as much. That includes 0.23 W/(m K) of tunnelling, which was calculated again with the walls' scattering added to the modes' widths. Of the heat in those grains, tunnelling aside, half is carried below 23 cm⁻¹ and nine tenths below 87, and the lowest three branches carry 67%. With tunnelling, the conductivity within such a grain is 0.37 W/(m K) along a, 0.69 along b and 0.43 along c. Tunnelling isn't calculated again for the mean values without four-phonon scattering and with one isotope of each element, but is held at 0.23 W/(m K).", "By the fitted force constants, the lowest optical mode at Γ is 31 cm⁻¹, moving the atoms mostly along b, with 85% of its kinetic energy on Bi (43% on Bi2 and 42% on Bi1) and 15% on Se; and the lowest mode of the waves that double the cell, at q = (0, 0, 1/2), is 15 cm⁻¹, moving the atoms mostly along a, with 65% of its kinetic energy on Bi (49% on Bi2 and 16% on Bi1) and 35% on Se (14% on Se3 and 12% on Se1). Under 40 cm⁻¹ the fit can be off by tens of cm⁻¹, and can hide a weak instability. A mode can be low because its atoms are heavy, so these shares needn't show which atom is held most loosely.", "At 600 K its phonons are strongly damped. Heat then also shifts their frequencies, which is left out, and can change the value by a third or more.", "A separate calculation of its harmonic spectrum, by frozen waves, found no imaginary mode at its own wavevectors.", "The remaining notes are on the crystal's structure and ground state.", "The crystal lies 36 meV per atom above another structure of this formula, a measured one (COD 9011965) in space group R-3m."]}, "run_times": {"this_property": ["Drawing of randomly displaced supercells: 1 s on 4 vCPUs (AMD EPYC).", "r²SCAN+rVV10 single point, 146 runs: from 8 s (30 atoms, 2×2×2 k-mesh) to 63 s (50 atoms, 24 k-points) on 16 vCPUs (AMD EPYC), summing to 41 min.", "r²SCAN DFPT permittivity and Born charges with their ground state (10 atoms, 80 k-points, further k-points of its own for the field's response): 1.7 min on 16 vCPUs (AMD EPYC).", "phono3py and FourPhonon, phonon Boltzmann transport with three-phonon scattering and randomly sampled four-phonon processes, after a fit of force constants to given forces (10 atoms, 945 three-phonon q-points): 8.0 min on 16 vCPUs (AMD EPYC).", "Together these used 13 vCPU-hours."]}}